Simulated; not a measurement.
{"formula": "Ir3Si5", "space_group": "P2_1/c", "property": "point defect", "of": {"defect": "C on Si's site", "site": ["Si", "4e", 0.4473, 0.2197, 0.3066]}, "method": {"name": "r²SCAN supercell at one k-point, searched from several starting structures in PBEsol, corrected for its size, and set against HSE06's band edges", "program": "VASP 6.6.1, with our DFT code for the band edges and the permittivity, and pydefect 0.10.1 for the correction", "known_error": "This sort of defect wasn't checked systematically, but donors' levels deeper than 0.1 eV were 0.4 eV from measured ones on average, and anion vacancies' 0.6 eV; formation energies were 0.5 eV off for Schottky and Frenkel pairs, nearly all in halides, and a like calculation of neutral oxygen vacancies was 0.8 eV off."}, "notes": ["An electron that might trap itself beside it wasn't sought. Only the nearest neighbours are listed, so longer bonds may be left out.", "The remaining notes are on the crystal's structure and ground state.", "In an intermetallic compound, boride, carbide or silicide of a transition metal, the gap in r²SCAN can be too wide as well as too narrow."], "caution": "Some of these results are doubtful; see the notes after them.", "values": {"host_band_gap_eV": 1.5, "stable_charges": [0, -2], "further_charges_may_be_stable": true, "transition_levels": [{"charges": "0/-2", "above_valence_band_eV": 1.33, "below_conduction_band_eV": 0.17}], "formation_energy_with_fermi_level_at_valence_band_top_eV": {"0": 3.5, "-2": 6.16}, "formation_energy_with_fermi_level_in_mid_gap_eV": 3.5, "growth_for_these_energies": {"favours_the_defect": "most", "chemical_potentials_from_elements_at_0_K_eV": {"C": -0.22, "Si": -0.38}, "in_equilibrium_with": ["solid Ir₃Si₄ from the Materials Project", "solid SiC from the Materials Project"]}}, "structure": {"cell": {"a": 6.427, "b": 14.223, "c": 11.563, "beta": 116.51}, "sites": [["Ir", "4e", 0.0491, 0.2475, 0.2557], ["Ir", "4e", 0.0801, 0.5432, 0.2725], ["Ir", "4e", 0.2332, 0.6642, 0.9941], ["Ir", "4e", 0.236, 0.6662, 0.6329], ["Ir", "4e", 0.4283, 0.0983, 0.1111], ["Ir", "4e", 0.4324, 0.0933, 0.6033], ["Si", "4e", 0.0482, 0.1495, 0.0912], ["Si", "4e", 0.0732, 0.1573, 0.4316], ["Si", "4e", 0.1339, 0.1094, 0.6716], ["Si", "4e", 0.1387, 0.1133, 0.8912], ["Si", "4e", 0.2569, 0.5105, 0.924], ["Si", "4e", 0.2587, 0.5123, 0.7052], ["Si", "4e", 0.328, 0.5566, 0.165], ["Si", "4e", 0.3507, 0.5627, 0.5086], ["Si", "4e", 0.3827, 0.7482, 0.8562], ["Si", "4e", 0.4473, 0.2197, 0.3066]], "relaxed_in": "r²SCAN", "starting_structure": "a calculated one from the Materials Project"}, "ground_state": {"method": "r²SCAN", "program": "our DFT code", "energy_above_hull_meV_per_atom": 0, "magnetic_order": "none"}, "notes_on_the_results": {"notes": ["Charges from +2 to −2 were calculated, in a supercell of 128 atoms whose images lie 11.6 Å apart. There, at one mean-value k-point, away from Γ, VASP relaxed 16 defect structures with PBEsol, and then, with r²SCAN, the best at each charge that the defect held. A relaxation stops, often at its first step in the second functional, once it is predicted to gain under 4 meV more in the first or 8 meV in the second, and that gain is counted. One that runs out of steps may have up to 50 meV left. The size correction (after Kumagai and Oba) uses a static permittivity of 29 to 33 by axis. Of three sites it is on the one that is lowest at a charge of 0, by 0.15 and 0.51 eV in PBEsol. Its other charges were started only there, and on another site its levels may differ. Of the ten sites that Si has, only three were calculated.", "Aligned by the mean electrostatic potential, HSE06's valence-band top lies 0.29 eV below r²SCAN's, and its conduction-band bottom 0.11 eV above r²SCAN's, whose gap is 1.10 eV with the supercell's settings. These values leave out spin–orbit coupling, which narrows the ground state's gap by 0.06 eV. Unless it is said below, a deep level stays put while those edges move, so its depth changes by that edge's shift.", "The level (0/−2) is where those two charges cross, but the charge −1 may be stable between them, since its hole might trap itself in so polar a crystal, and no distortion that would trap it was calculated. The charge of 0 may not be stable at all, since the state at a charge of −1 may lie lower.", "At a charge of 0, it has 3 Ir at 2.07 to 2.11 Å, where Si had 4 Ir at 2.39 to 2.80 Å and 3 Si at 2.60 to 2.84 Å, and lies 0.7 Å off the site. At a charge of −2, it has 2 Si at 1.95 to 2.69 Å and 3 Ir at 2.16 to 2.45 Å, where Si had 4 Ir at 2.39 to 2.80 Å and 3 Si at 2.60 to 2.84 Å, and lies 0.3 Å off the site.", "These further numbers aren't settled. With a calculated band mass of 0.96 free-electron masses, a hydrogen-like model would bind the hole at a charge of −1 by roughly 0.054 eV."]}, "run_times": {"this_property": ["Our DFT code, r²SCAN single point (64 atoms, 12 k-points): 14 s on 16 vCPUs (AMD EPYC).", "Our DFT code, HSE06 single point with band energies (64 atoms, 6 k-points, bands at 3 k-points): 5.0 min on 32 vCPUs (AMD EPYC).", "Our DFT code, r²SCAN single point with band energies (64 atoms, 24 k-points, bands at 4 k-points): 25 s on 16 vCPUs (AMD EPYC).", "Our DFT code, r²SCAN DFPT Γ-point phonons, permittivity and Born charges with their ground state (64 atoms, 36 k-points, further k-points of its own for the field's response): 37 min on 16 vCPUs (AMD EPYC).", "pydefect, finite-size charge corrections, 14 runs: 2 to 3 s each on 4 vCPUs (AMD EPYC), summing to 33 s.", "Its runs, timed or not, include those on the perfect crystal, and any on an element, but not those behind its hull of competing phases."]}}